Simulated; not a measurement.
{"formula": "AgAl3As2Te2", "space_group": "P-4m2", "property": "second-order optical susceptibility", "method": {"name": "r²SCAN perturbation theory to third order, for the electrons at low frequency with the ions held, on the structure from r²SCAN+rVV10", "program": "The DFT code, with our own scripts for the figures over directions", "known_error": "In our tests on CdTe, ZnGeP₂, GaAs and ZnO, whose gaps in r²SCAN are under 1.5 eV, the largest entries were 1.2, 1.2, 1.35 and 3.2 times those measured with infrared light (ZnO's by Zu et al., arXiv:2304.14532), and a smaller entry was far rougher."}, "notes": ["The response has local fields but no excitons, and keeps r²SCAN's own gap, which is about 1.2 eV on its k-mesh, though a mesh can miss the band edges.", "d is half of χ⁽²⁾, in Voigt's notation with x, y and z along a, b and c. Symmetry, and Kleinman's at low frequency, gives the entries that aren't listed, and all change sign in the inverted crystal.", "A powder's d is Kurtz and Perry's root mean square over orientations, which ignores phase matching. The largest d is a size, without its sign.", "The values leave out spin–orbit coupling.", "The remaining notes are on the crystal's structure and ground state.", "r²SCAN+rVV10 puts Cu's and Ag's filled d levels too high, so such a compound's gap is typically 0.6 to 1.1 eV too narrow, and can close."], "structure": {"cell": {"a": 4.123, "c": 12.369}, "sites": [["Ag", "1a", 0, 0, 0], ["Al", "1d", 0, 0, 0.5], ["Al", "2f", 0.5, 0.5, 0.2775], ["As", "2g", 0, 0.5, 0.3886], ["Te", "2g", 0, 0.5, 0.8522]], "relaxed_in": "r²SCAN+rVV10", "starting_structure": "a calculated one, made by putting other elements into a structure from the Materials Project or the Crystallography Open Database and relaxing it with the learned potential PET-OMat"}, "values": {"powder_d_pm_per_V": 19.2, "largest_d_with_pump_and_harmonic_polarised_alike_pm_per_V": 26.3, "light_polarised_for_that_d": "at θ = 55° from z and φ = 0° from x", "d_pm_per_V": {"d31": 22.7}, "refractive_indices_for_light_polarised": {"across c": 2.805, "along c": 2.877}, "miller_ratio_pm_per_V": 0.056}, "ground_state": {"method": "r²SCAN+rVV10", "program": "dft", "energy_above_hull_meV_per_atom": 32, "magnetic_order": "none"}, "notes_on_the_results": {"notes": ["Miller's ratio is the powder's d over the cube of the mean linear susceptibility. The run bounds its own numerical error at 0.06 pm/V in an entry of d."]}, "run_times": {"this_property": ["r²SCAN DFPT Raman tensors and χ⁽²⁾ with their ground state (8 atoms, 72 k-points, 845-point k-mesh for the density and further k-points of its own for the field's response): 3.4 min on 16 vCPUs (AMD EPYC)."]}}